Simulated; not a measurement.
{"formula": "MgZnSi2As4", "space_group": "I-4", "property": "surface energy and band edges", "of": {"face": "(0 0 1)", "terminations": ["half a plane of MgSi, with 2 As at 1.40 Å beneath it as cut", "half a plane of MgSi, with 2 As at 1.40 Å beneath it as cut"]}, "method": {"name": "r²SCAN on a slab, with HSE06 for the band edges that are marked so", "program": "dft", "known_error": "In our tests on ten faces, ionisation energies were on average 0.4 eV off in HSE06 and 0.8 in r²SCAN, and up to 1.1 and 1.7 too low (MgO), and seven faces' affinities 0.3 and 0.4 eV off on average, and up to 0.9 and 1.2; the surface energy is untested."}, "notes": ["The band edges are the crystal's own, and leave out the face's states in the gap, which either side may hold.", "The cut leaves half of one plane on each side, and a face that ends in a whole plane can have very different values.", "The cut breaks 6.1 Mg–As (2.57 Å) and 6.1 Si–As (2.36 Å) bonds per nm², for the two new faces together.", "The slab's two sides end in the same planes, but their atoms may lie differently, so its energy and stress are their means, and any pair of numbers has one for each.", "The slab is bare and stoichiometric. A learned potential (PET-OMat) chose its cut and starting positions, from which r²SCAN relaxed it, with its middle held. A reconstruction may have been missed.", "The remaining notes are on the crystal's structure and ground state.", "The gap in r²SCAN is typically 20 to 30% too narrow, by our tests."], "caution": "Some of these results are doubtful; see the notes after them.", "structure": {"cell": {"a": 5.742, "c": 10.893}, "sites": [["Mg", "2a", 0, 0, 0], ["Zn", "2c", 0, 0.5, 0.25], ["Si", "2b", 0, 0, 0.5], ["Si", "2d", 0, 0.5, 0.75], ["As", "8g", 0.2253, 0.2425, 0.6282]], "relaxed_in": "r²SCAN", "starting_structure": "a calculated one from the Open Quantum Materials Database", "slab": {"atoms": 64, "thickness_A": 21.8, "surface_cell": {"a": 5.74, "b": 11.48, "gamma": 90.0}}}, "values": {"mean_surface_energy_J_per_m2": 0.98, "ionisation_energy_eV": [4.52, 4.66], "electron_affinity_eV": [3.03, 3.17], "ionisation_energy_hse06_eV": [4.7, 4.84], "electron_affinity_hse06_eV": [2.88, 3.03], "empty_surface_states_below_conduction_bottom_eV": 0.52, "mean_tensile_surface_stress_averaged_over_directions_N_per_m": 1.4, "outer_atoms_move_out_from_slab_middle_A": [{"Si": -0.74, "Mg": -0.51}, {"Mg": -0.69, "Si": -0.78}]}, "ground_state": {"method": "r²SCAN", "program": "dft", "energy_above_hull_meV_per_atom": 14, "magnetic_order": "none"}, "notes_on_the_results": {"notes": ["Relaxing forms new As–As bonds of 2.54 Å.", "It moves Si atoms by up to 1.2 Å, so the values are of a face that has rearranged, and may no longer end as it was cut.", "Another cut of this face gives 0.99 J/m², as the mean of its two sides."]}, "run_times": {"this_property": ["The learned potential PET-OMat, first guess at the structure, which DFT may not use (8 atoms): 8 s on 4 vCPUs (AMD EPYC).", "The learned potential PET-OMat, screening and relaxations of candidate slabs, 3 runs (at most 128 atoms): from 60 s (1 face) to 4.7 min (14 faces) on 16 vCPUs, summing to 7.0 min.", "r²SCAN single point, 26 runs: from 17 s (24 atoms, 12 k-points, cell with vacuum) to 3.7 min (64 atoms, 48 k-points, cell with vacuum) on 16 vCPUs (AMD EPYC), summing to 27 min.", "r²SCAN single point, 7 runs: from 11 s (8 atoms, 60 k-points) to 37 s (24 atoms, 9 k-points, cell with vacuum) on 4 vCPUs (AMD EPYC), summing to 2.3 min.", "r²SCAN relaxation in a fixed cell, 11 runs (cell with vacuum): from 24 s (24 atoms, 9 k-points, 6 steps) to 2.2 min (32 atoms, 42 k-points, 5 steps) on 16 vCPUs (AMD EPYC), summing to 12 min.", "r²SCAN single point with band energies, 4 runs (cell with vacuum): from 68 s (40 atoms, 9 k-points, bands at 20 k-points) to 5.3 min (64 atoms, 15 k-points, bands at 22 k-points) on 16 vCPUs (AMD EPYC), summing to 11 min.", "r²SCAN single point with band energies, 2 runs (8 atoms, bands at 1 k-point): 8 s (4×4×4 k-mesh) and 10 s (75 k-points) on 4 vCPUs (AMD EPYC).", "HSE06 single point with band energies (8 atoms, 75 k-points, bands at 4 k-points): 29 s on 16 vCPUs (AMD EPYC).", "HSE06 single point, 5 runs (cell with vacuum): from 2.9 min (24 atoms, 4 k-points) to 43 min (48 atoms, 6 k-points) on 16 vCPUs (AMD EPYC), summing to 2.1 h.", "Together these used 49 vCPU-hours.", "These runs were for 6 cuts of its faces together."]}}